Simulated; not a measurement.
{"formula": "TmAgPb", "space_group": "P-62m", "property": "Bader charges", "method": {"name": "r²SCAN, with Bader's analysis of the density", "program": "our DFT code", "known_error": "In our tests on ten compounds of lanthanides with 4f in the core, our DFT code's charge on the lanthanide was 0.03 to 0.08 e higher than VASP's, and no other element's differed by more."}, "notes": ["Sites are numbered by element in the order of the structure's list, and are given only where an element's atoms differ by 0.05 e or more.", "A Bader charge is not an oxidation state: in a salt it's usually smaller, and in an alloy it also counts how the atoms share the space.", "Our own script averages the atoms' charges, and gives any maximum of the density on a bond between two like atoms of a non-metal or metalloid to those atoms.", "Electrons between the atoms, as in an electride, count as an atom's unless the density has a maximum there.", "The values leave out spin–orbit coupling.", "The remaining notes are on the crystal's structure and ground state.", "A real form can lie above another if it is made at high pressure or temperature. DFT can also misrank two forms, as r²SCAN puts rutile above anatase, and hcp Co above bcc.", "Tm is calculated as trivalent, with its 4f electrons held in the core, so their moment and levels are left out. Its PAW file is pslibrary's, regenerated with an added f projector that was set by agreement with VASP.", "The ground state's values with spin–orbit coupling are our DFT code's without it, plus the changes that VASP finds in r²SCAN, since our DFT code can't add it with our PAW files that hold 4f electrons in the core."], "caution": "The crystal's structure or ground state is in some doubt; see the notes after the results.", "structure": {"cell": {"a": 7.436, "c": 4.475}, "sites": [["Tm", "3f", 0.4275, 0, 0], ["Ag", "3g", 0.7527, 0, 0.5], ["Pb", "1a", 0, 0, 0], ["Pb", "2d", "1/3", "2/3", 0.5]], "relaxed_in": "r²SCAN", "starting_structure": "a calculated one from the Materials Project"}, "values": {"mean_charges_e": {"Tm": 1.56, "Ag": -0.45, "Pb": -1.1}, "charges_of_unlike_sites_e": {"Pb1": -0.7, "Pb2": -1.31}, "mean_basin_volumes_Å3": {"Tm": 17.9, "Ag": 22.6, "Pb": 30.9}}, "ground_state": {"method": "r²SCAN", "program": "our DFT code", "energy_above_hull_meV_per_atom": 22, "magnetic_order_without_4f_moments": "none"}, "notes_on_the_results": {"notes": ["The remaining notes are on the crystal's structure and ground state.", "The crystal lies 22 meV per atom above another structure of this formula, one built by analogy with a form of HoAgPb, in space group P6_3mc."]}, "run_times": {"this_property": ["Our DFT code, r²SCAN single point with Bader charges (9 atoms, 539 k-points): 38 s on 4 vCPUs (AMD EPYC)."]}}